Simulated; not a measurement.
{"formula": "Sr6BiAl(BO3)6", "space_group": "R-3", "property": "Seebeck coefficient against doping and temperature", "of": {"carriers": "electrons"}, "method": {"name": "Boltzmann equation at a constant relaxation time, on HSE06's bands with spin–orbit coupling, as our own script fitted them to its levels and r²SCAN's", "program": "The DFT code and BoltzTraP2 26.3.1", "known_error": "In our only tests with gaps over 1 eV in r²SCAN, on three oxides and TiCoSb, whose gaps reach 2.2 eV, it fell short of all 14 measured coefficients, typically by a third."}, "notes": ["BoltzTraP2 interpolated the bands from 56 k-points that symmetry leaves distinct, and misses further points near the edges by about 1 meV.", "Each mass is that of one parabolic band with as many electrons and the same conductivity or Seebeck coefficient.", "The values without an axis are for grains of all orientations side by side.", "While one sign of carrier conducts, the coefficient depends on how the relaxation time changes with energy, and not on its length. The second set of values has scattering in proportion to the density of states, which in doped crystals missed measurements by more, nearly always falling short, and sometimes had the wrong sign.", "The highest power factor is sought among the dopings of 10¹⁷ to 10²¹ per cm³ that give the coefficient the carriers' own sign, and leave the Fermi level within 0.5 eV of the gap.", "Doping only moves the Fermi level in the static crystal's bands, which is crude at 10²¹ per cm³. Phonon drag and polarons are left out, and whether the crystal can be so doped or so heated isn't calculated.", "The remaining notes are on the crystal's structure and ground state.", "With spin–orbit coupling a gap in r²SCAN is usually too narrow, so it needn't be nearer the real one than the gap without."], "caution": "Some of these results are doubtful; see the notes after them.", "values": {"net_doping_per_cm3": [1e+18, 1e+19, 1e+20, 1e+21], "seebeck_coefficient_microvolt_per_K": {"300 K": [-718, -519, -320, -111], "600 K": [-731, -532, -332, -118], "900 K": [-733, -535, -335, -120]}, "seebeck_coefficient_with_scattering_by_density_of_states_microvolt_per_K": {"300 K": [-698, -500, -302, -104], "600 K": [-731, -532, -333, -124], "900 K": [-737, -539, -339, -127]}, "seebeck_coefficient_by_axis_microvolt_per_K": {"a": {"300 K": [-723, -525, -325, -117], "600 K": [-735, -536, -336, -123], "900 K": [-736, -538, -338, -123]}, "c": {"300 K": [-712, -514, -314, -103], "600 K": [-726, -528, -328, -113], "900 K": [-730, -531, -331, -116]}}, "conductivity_over_relaxation_time_1e18_per_ohm_m_s": {"300 K": [0.0019, 0.019, 0.18, 1.5], "600 K": [0.001, 0.01, 0.099, 0.8], "900 K": [0.00068, 0.0068, 0.067, 0.54]}, "conductivity_over_relaxation_time_by_axis_1e18_per_ohm_m_s": {"a": {"300 K": [0.0015, 0.015, 0.14, 1.2], "600 K": [0.0008, 0.008, 0.079, 0.65], "900 K": [0.00055, 0.0055, 0.054, 0.45]}, "c": {"300 K": [0.0028, 0.028, 0.27, 2.1], "600 K": [0.0014, 0.014, 0.14, 1.1], "900 K": [0.00093, 0.0093, 0.091, 0.74]}}, "fermi_level_above_the_conduction_band_bottom_eV": {"300 K": [-0.18, -0.12, -0.06, 0.01], "600 K": [-0.39, -0.27, -0.15, -0.02], "900 K": [-0.61, -0.43, -0.25, -0.06]}, "conductivity_mass_in_electron_masses": {"300 K": [15, 15, 15, 19], "600 K": [28, 28, 29, 35], "900 K": [41, 42, 42, 52]}, "seebeck_mass_in_electron_masses": {"300 K": [5.7, 5.7, 5.5, 4.1], "600 K": [3.1, 3.1, 3.1, 2.2], "900 K": [2.1, 2.1, 2.1, 1.5]}, "highest_power_factor_over_relaxation_time_1e10_W_per_m_K2_s": {"300 K": 2.7, "600 K": 1.6, "900 K": 1.1}, "doping_at_that_power_factor_per_cm3": {"300 K": 4e+20, "600 K": 4e+20, "900 K": 4e+20}, "seebeck_coefficient_at_that_power_factor_microvolt_per_K": {"300 K": -201, "600 K": -205, "900 K": -207}, "gap_of_these_bands_eV": 4.48}, "structure": {"cell": {"a": 12.234, "c": 9.146}, "sites": [["Sr", "18f", 0.0419, 0.472, 0.3039], ["Bi", "3a", 0, 0, 0], ["Al", "3b", 0, 0, 0.5], ["B", "18f", 0.0572, 0.1914, 0.2471], ["O", "18f", 0.0073, 0.2619, 0.1965], ["O", "18f", 0.0322, 0.866, 0.1572], ["O", "18f", 0.0386, 0.1485, 0.3896]], "relaxed_in": "r²SCAN", "starting_structure": "a calculated one from the Materials Cloud three-dimensional crystals database, as copied in the data set Massive Atomic Diversity"}, "ground_state": {"method": "r²SCAN", "program": "dft", "energy_above_hull_meV_per_atom": 0, "magnetic_order": "none"}, "notes_on_the_results": {"notes": ["The electrons are so heavy that they may hop rather than move in bands, which the calculation assumes.", "The bands are r²SCAN's, corrected by a fit to HSE06's own levels at 36 k-points. Near the edges the fit misses a point that is left out of it by about 1 meV, on average.", "The bands have a gap of 4.48 eV, against a gap of 3.73 eV in r²SCAN with spin–orbit coupling.", "Within 0.3 eV of their bottom, the conduction bands have minima at a point near k = (0, 0, 0.6) (2 valleys). Here k is in the reciprocal axes of the conventional cell. Valleys with a barrier of under 15 meV between them count as one.", "The remaining notes are on the crystal's structure and ground state.", "Without spin–orbit coupling, a wide gap in r²SCAN of an oxide of Bi is typically within about 10% of the measured edge of absorption."]}, "run_times": {"this_property": ["r²SCAN+SOC single point with band energies, 3 runs (32 atoms, 3×3×3 k-mesh): from 17 s (bands at 6 k-points) to 79 s (bands at 77 k-points) on 16 vCPUs (AMD EPYC), summing to 2.0 min.", "Gaussian-process model of a hybrid's correction to the bands, 3 runs: 1 s each on 4 vCPUs (AMD EPYC), summing to 3 s.", "HSE06+SOC single point with band energies, 5 runs (32 atoms, 3×3×3 k-mesh, bands at 6 k-points, light settings): 4.4 to 4.7 min each on 16 vCPUs (AMD EPYC), summing to 23 min.", "BoltzTraP2, band interpolation and Boltzmann transport (32 atoms, 8 bands, 56 irreducible k-points): 4 s on 4 vCPUs (AMD EPYC).", "BoltzTraP2, band interpolation and search for valleys (32 atoms, 8 bands, 56 irreducible k-points): 2 s on 4 vCPUs (AMD EPYC).", "Together these used 6.6 vCPU-hours."]}}